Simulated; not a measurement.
{"formula": "Pd2CuGa6", "space_group": "P-3m1", "property": "relaxed structure and formation energy", "method": {"name": "r²SCAN", "program": "dft", "known_error": "On alloys and other crystals with few anions or none in our tests, it missed measured formation enthalpies by 0.05 eV per atom and volumes by 1.5% on average. Its competing phases and elements may have used any of our builds. Put on one zero, their energies agreed within 0.13 meV per atom in nine of ten, but about one magnetic run in fifty ended in another state."}, "notes": ["A learned potential took the relaxation's first steps, and DFT finished it. No distortion of lower symmetry was looked for, except any that an order of spins or orbitals brings, so the crystal may be unstable against one.", "The hull is built from a list of measured and predicted phases of these elements, in the same method. Most of those were relaxed by a learned potential and then loosely by DFT, which in a few left the potential's cell as it was.", "In our tests the cohesive energies of 22 transition metals missed by 0.4 eV per atom on average, and a compound carries its elements' errors in proportion.", "The states at the Fermi level are averaged over about 0.1 eV.", "A label such as Ga1 counts that element's sites, in the structure's order.", "The formation energy is relative to fcc Pd (ferromagnetic in r²SCAN, unlike the real metal; the moments lower that metal by about 10 meV per Pd atom), fcc Cu and α-Ga.", "Our list of phases has no other structure of this formula, so none was compared."], "values": {"formation_energy_eV_per_atom": -0.329, "energy_above_hull_meV_per_atom": 10, "cohesive_energy_eV_per_atom": 3.57, "band_gap_eV": 0.0, "states_at_fermi_level_per_eV_per_atom": 0.3, "unenhanced_sommerfeld_coefficient_mJ_per_K2_per_mol_of_atoms": 0.72, "density_g_per_cm3": 7.63, "volume_Å3_per_atom": 16.8, "magnetic_order": "none", "dimensions_of_bonding": 3, "is_polar": false, "nearest_neighbours_Å": {"Cu–Ga": 2.49, "Pd–Ga": 2.53}, "neighbours": {"Pd": "8 Ga (3 at 2.53 and 5 at 2.58 Å) [cube]", "Cu": "8 Ga (2 at 2.49 and 6 at 2.50 Å) [cube]", "Ga1": "1 Cu at 2.49 Å, 3 Pd at 2.53 Å and 6 Ga (3 at 2.93 and 3 at 3.03 Å)", "Ga2": "3 Cu at 2.50 Å, 1 Pd at 2.58 Å and 6 Ga (3 at 2.85 and 3 at 2.93 Å)", "Ga3": "4 Pd at 2.58 Å and 6 Ga (3 at 2.85 and 3 at 3.03 Å)"}, "lowest_mixture_of_other_formulas": [{"formula": "PdCu3Ga8", "space_group": "Pm-3m", "share_of_atoms": 0.444, "formation_energy_eV_per_atom": -0.19, "structure_is_from": "Alexandria"}, {"formula": "Pd3Ga7", "space_group": "Im-3m", "share_of_atoms": 0.37, "formation_energy_eV_per_atom": -0.418, "structure_is_from": "the Materials Project"}, {"formula": "Pd2Ga3", "space_group": "P-3m1", "share_of_atoms": 0.185, "formation_energy_eV_per_atom": -0.538, "structure_is_by_analogy": true}], "energy_above_that_mixture_meV_per_atom": 10}, "structure": {"cell": {"a": 4.116, "c": 10.301}, "sites": [["Pd", "2d", "1/3", "2/3", 0.326], ["Cu", "1a", 0, 0, 0], ["Ga", "2c", 0, 0, 0.2418], ["Ga", "2d", "1/3", "2/3", 0.076], ["Ga", "2d", "1/3", "2/3", 0.5763]], "relaxed_in": "r²SCAN", "before_relaxation": {"source": "a calculated one from the Alexandria database", "space_group": "P-3m1", "cell": {"a": 4.223, "c": 10.283}, "sites": [["Pd", "2d", "1/3", "2/3", 0.3271], ["Cu", "1a", 0, 0, 0], ["Ga", "2c", 0, 0, 0.2459], ["Ga", "2d", "1/3", "2/3", 0.0755], ["Ga", "2d", "1/3", "2/3", 0.5802]]}}, "notes_on_the_results": {"notes": ["The relaxed crystal is itself among the listed phases, one from Alexandria.", "No lower state came from starting with parallel spins."]}, "run_times": {"relaxation_and_ground_state": ["The learned potential PET-MAD, first guess at the structure, which DFT may not use (9 atoms): 13 s on 4 vCPUs (AMD EPYC).", "r²SCAN single point, 5 runs (9 atoms): from 8 s (243 k-points, spin-polarised, light settings) to 18 s (576 k-points) on 4 vCPUs (AMD EPYC), summing to 61 s.", "r²SCAN relaxation (9 atoms, 243 k-points, 5 steps): 16 s on 4 vCPUs (AMD EPYC).", "r²SCAN relaxation (9 atoms, 576 k-points, 4 steps): 11 s on 16 vCPUs (AMD EPYC).", "r²SCAN single point with band energies (9 atoms, 400 k-points, bands at 192 k-points): 11 s on 16 vCPUs (AMD EPYC).", "Together these used 12 vCPU-minutes."]}}